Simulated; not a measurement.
{"formula": "Sc2MnPtC", "space_group": "P4/mmm", "property": "plasma frequency and Fermi velocity", "method": {"name": "r²SCAN", "program": "The DFT code and BoltzTraP2 26.3.1", "known_error": "In our tests on 28 metals, its plasma frequencies missed the measured ones by 13% in the median and were mostly too high, most of all in the magnets Fe and FeSn, at 1.7 and 2.6 times the measured."}, "notes": ["BoltzTraP2 interpolated the bands from 584 irreducible k-points. The sums over the Fermi surface are at 300 K, without spin–orbit coupling, averaged over magnetic domains. The plasma frequency is Drude's, unscreened. All electrons are taken to have one mean free path λ, which isn't calculated. Correlations that make electrons heavier are left out.", "These are the figures of the magnetic order that is given, and can change much with that order.", "The remaining notes are on the crystal's structure and ground state.", "r²SCAN can give a metal moments that are too large, or that the real one lacks, and can choose the wrong order."], "values": {"plasma_frequency_eV": 4.03, "rms_fermi_velocity_1e5_m_per_s": 5.47, "resistivity_times_mean_free_path_1e-16_ohm_m2": 17.3, "lowest_plasma_frequency_eV": 3.57, "highest_plasma_frequency_eV": 4.82, "resistivity_times_mean_free_path_along_best_axis_1e-16_ohm_m2": 13.2, "resistivity_times_mean_free_path_along_worst_axis_1e-16_ohm_m2": 20.5}, "structure": {"cell": {"a": 4.48, "c": 3.841}, "sites": [["Sc", "2e", 0, 0.5, 0.5], ["Mn", "1a", 0, 0, 0], ["Pt", "1c", 0.5, 0.5, 0], ["C", "1b", 0, 0, 0.5]], "relaxed_in": "r²SCAN", "starting_structure": "a calculated one from the Alexandria database"}, "ground_state": {"method": "r²SCAN", "program": "dft", "energy_above_hull_meV_per_atom": 0, "magnetic_order": "antiferromagnetic"}, "notes_on_the_results": {"notes": ["The plasma frequency is 3.57 eV in the ab plane and 4.82 along c, with a root mean square of 4.03. On their own k-mesh, these sums have 0.32 states per eV and atom at the Fermi level.", "The resistivity times λ is 20.5 × 10⁻¹⁶ Ω m² in the ab plane and 13.2 along c, with a harmonic mean of 17.3."]}, "run_times": {"this_property": ["r²SCAN single point with band energies, 5 runs (10 atoms, 588 k-points, spin-polarised): from 18 s (bands at 97 k-points) to 29 s (bands at 320 k-points) on 16 vCPUs, summing to 1.9 min.", "BoltzTraP2, band interpolation and Boltzmann transport, 3 runs (10 atoms): from 5 s (8 bands, 225 irreducible k-points) to 15 s (12 bands, 584 irreducible k-points) on 4 vCPUs, summing to 27 s.", "Together these used 32 vCPU-minutes."]}}